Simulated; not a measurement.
{"material": "amorphous SiO₂/largely crystalline HfO₂ with an oxide layer of 75% Lu and 25% Be", "family": "dipole layers between amorphous silica and largely crystalline hafnia", "design": {"dopant": "Lu", "codopant": "Be", "share": 25}, "added_cations_1e14_per_cm2": {"Be": 1.81, "Lu": 5.44}, "method": "Learned potentials made this structure. NEP89 quenched the two films, and PET-MAD relaxed them, and then, with every mass set to 25 u, melted the middle of the stack at 5000 K, held it at 3200 K for 4.5 ps, cooled it to 1400 K in 9 ps and then to 100 K, and relaxed it. r²SCAN at 500 eV (PAW, Γ point, dipole correction) then relaxed it for up to 12 steps, towards 0.12 eV/Å. Atoms tagged 0 stayed where the potentials put them, and those tagged 2 moved as one body. The undoped stacks' and crystalline oxides' values were calculated beforehand in the DFT code, with the same PAW files. A threshold shift is the vacuum step of a blank, which is the same stack with a layer of HfO₂, less this stack's.", "check_against_measurements": "This method missed its check: for six elements, differences between mean shifts were 0.32 V off, where 0.25 was allowed and predicting no change gives 0.44. That supports a large change's direction, and not its size. The other quantities are unchecked. No measured shift was compared for Be. No measured shift was compared for Lu.", "limits": "There is no silicon channel, gate metal or fixed charge, and the layer was put at the interface by hand. The potentials have no explicit long-range electrostatics. PET-MAD's energies favour large dipoles more than r²SCAN's do, so it probably exaggerates differences between layers. The slab's free faces can set its gap. The melt's height is fixed by an assumed volume for each oxide, which the added thickness mostly repeats.", "note": "This is one small glass. Its step scatters from glass to glass by 0.6 to 1.2 V, depending on the layer, so only the mean of many is a prediction. A state's shares are as the DFT code divides it among the atoms, and another division would give other shares.", "zero_of_the_shifts": "The blank only adds HfO₂ to HfO₂, which should shift nothing, yet its vacuum step lies 0.26 ± 0.05 V from that of the stack with no layer, for an unknown cause. So the zero of these shifts is unsure by about that much, and those from the blank were mostly more negative than the measured ones. This layer's mean shift is negative from the blank and positive from the stack with no layer, so the calculation doesn't show which way it moves a threshold.", "threshold_shift_of_all_cells_V": {"mean": -0.246, "standard_error": 0.077, "cells": 128, "mean_from_the_stack_with_no_layer": 0.019}, "r2SCAN": {"vacuum_step_hafnia_less_silica_eV": -1.479, "slab_gap_eV": 4.116, "highest_filled_state_shares": {"O": 0.89, "Si": 0.02, "Hf": 0.0, "Lu": 0.08, "Be": 0.01}, "lowest_empty_state_shares": {"O": 0.4, "Si": 0.0, "Hf": 0.59, "Lu": 0.01, "Be": 0.01}, "threshold_shift_V": -0.113, "largest_force_left_eV_per_angstrom": 0.073, "dopants": {"Be": {"effective_coordination_number": 2.9, "oxygen_bond_angstrom": 1.549, "share_of_its_oxygens_on_Si": 0.4, "share_of_its_oxygens_on_Hf": 0.4}, "Lu": {"effective_coordination_number": 4.65, "oxygen_bond_angstrom": 2.163, "share_of_its_oxygens_on_Si": 0.8, "share_of_its_oxygens_on_Hf": 0.28}}, "Si_O_Si_bridges": 36, "oxygens_on_one_Si": 24, "O_O_bonds": 0}, "structure_from_the_learned_potentials": {"cell_angstrom": [10.5, 10.5, 29.0], "elements": "O O O Si O Si O Si O O O Si Si O Si O Si O O Si O O O Si Si O O O Si Si O Si O Si O Si O Si O Si O O Si O Si O O O O Si O O O O O O O O O O Si O Si O Si O O O O O Si O O O O O Hf O Hf Hf Hf Hf O O O O Hf O O Hf O O Hf O O Hf O O Hf O O O Hf O O O O Hf O Hf Hf O O O Hf O Hf O Hf O Hf O O Hf O O O O O O O O O O Hf Hf O Hf O Hf O O Hf O O Lu O O O Be Lu Lu Lu O O Be O O Lu O O Lu O", "tags": "0001011001011100000101101101110001101010100110110100101011000011010100011111211122112121222222122211211121212212221112121112222121121121221221121111111111111111111", "positions_angstrom": [[5.747, 2.725, 7.787], [1.735, 3.892, 5.818], [0.318, 4.396, 7.964], [6.146, 3.116, 9.307], [6.294, 5.914, 7.647], [3.055, 1.806, 13.251], [2.018, 4.324, 10.165], [0.259, 4.372, 6.337], [9.318, 0.576, 5.556], [7.476, 4.256, 18.342], [5.131, 6.697, 5.551], [9.853, 8.744, 11.489], [0.69, 4.926, 9.509], [8.628, 3.678, 12.689], [8.843, 1.992, 6.216], [10.344, 5.91, 5.934], [7.461, 5.685, 8.749], [9.013, 8.357, 6.196], [1.593, 8.544, 7.92], [6.836, 7.911, 10.852], [6.5, 4.325, 5.596], [5.62, 8.742, 10.08], [10.414, 7.3, 12.017], [5.953, 2.95, 6.198], [1.42, 8.108, 9.421], [10.229, 7.155, 14.637], [3.918, 0.04, 8.783], [9.957, 4.676, 10.537], [0.244, 7.371, 16.156], [4.254, 8.932, 9.181], [9.634, 3.344, 5.727], [9.035, 6.769, 6.398], [1.346, 0.962, 8.589], [2.227, 4.547, 14.547], [5.066, 4.094, 9.914], [6.416, 5.857, 6.017], [0.413, 9.035, 10.279], [2.049, 9.017, 6.438], [6.811, 2.036, 10.256], [10.226, 0.905, 8.62], [7.161, 6.54, 10.068], [4.352, 7.884, 7.89], [3.193, 3.701, 6.546], [1.038, 6.566, 9.507], [5.54, 6.257, 13.164], [0.735, 9.336, 5.58], [2.951, 8.327, 10.122], [6.4, 4.872, 13.298], [9.304, 1.963, 7.786], [7.255, 1.586, 15.857], [8.743, 6.346, 7.971], [9.842, 10.011, 7.893], [1.745, 8.0, 16.387], [4.4, 3.028, 5.633], [8.259, 8.707, 11.063], [3.531, 5.275, 7.027], [4.152, 5.937, 12.336], [0.442, 3.225, 17.95], [7.236, 1.981, 5.881], [2.794, 10.474, 6.545], [9.833, 9.723, 6.293], [7.792, 6.409, 5.443], [7.607, 3.952, 13.932], [7.02, 2.611, 14.609], [3.943, 6.858, 6.653], [9.805, 1.192, 10.131], [7.516, 4.09, 9.066], [4.271, 10.465, 18.462], [2.828, 7.73, 5.84], [3.059, 2.506, 7.668], [2.815, 0.906, 7.898], [6.381, 7.43, 12.346], [5.464, 8.178, 19.888], [3.03, 5.444, 15.697], [9.055, 2.403, 19.821], [7.326, 10.396, 18.56], [0.38, 5.564, 23.127], [5.295, 6.843, 14.642], [7.475, 6.198, 19.434], [0.424, 1.728, 19.352], [2.131, 8.228, 22.022], [7.379, 5.564, 23.127], [1.988, 0.331, 19.49], [1.177, 3.827, 15.551], [7.38, 6.817, 21.543], [7.328, 7.687, 17.99], [9.129, 8.228, 22.025], [3.931, 1.149, 14.453], [7.378, 4.093, 21.739], [5.626, 2.977, 22.029], [0.378, 9.343, 21.739], [9.128, 4.416, 23.554], [7.381, 0.312, 23.133], [7.377, 1.566, 21.551], [2.148, 0.161, 16.736], [0.379, 0.311, 23.133], [5.634, 9.665, 23.554], [2.129, 4.414, 23.556], [2.116, 4.104, 17.375], [2.126, 2.864, 19.912], [7.382, 9.345, 21.736], [3.386, 2.551, 17.536], [3.72, 7.636, 15.548], [5.542, 2.499, 19.774], [5.624, 1.609, 23.505], [5.589, 5.528, 19.526], [2.128, 6.857, 23.494], [0.466, 6.658, 19.391], [5.629, 6.86, 23.497], [3.878, 5.564, 23.125], [4.078, 0.786, 16.318], [3.876, 4.091, 21.737], [9.127, 9.663, 23.557], [9.131, 1.607, 23.505], [2.313, 9.22, 18.258], [9.03, 7.968, 19.93], [5.785, 9.067, 18.124], [2.127, 1.604, 23.508], [8.993, 9.198, 18.33], [5.627, 4.419, 23.551], [3.703, 1.658, 19.46], [4.819, 9.365, 16.162], [5.929, 1.59, 16.845], [2.127, 2.974, 22.032], [0.379, 6.816, 21.542], [3.88, 6.817, 21.542], [2.132, 9.662, 23.552], [10.24, 0.384, 17.905], [9.132, 6.858, 23.499], [9.39, 5.473, 19.324], [2.332, 7.931, 19.947], [0.379, 1.564, 21.55], [9.499, 8.44, 16.538], [0.457, 8.475, 18.546], [9.127, 2.976, 22.031], [3.983, 6.592, 19.506], [3.876, 1.565, 21.55], [5.632, 8.228, 22.023], [2.265, 5.537, 18.852], [3.881, 0.312, 23.132], [3.884, 9.344, 21.738], [2.897, 8.16, 13.876], [7.307, 2.293, 18.788], [0.379, 4.091, 21.74], [3.953, 7.753, 17.814], [3.651, 3.928, 11.324], [1.583, 1.21, 13.219], [1.506, 5.408, 13.349], [7.6, 0.108, 15.354], [0.592, 0.314, 16.491], [2.322, 7.134, 12.272], [8.721, 2.855, 10.657], [9.227, 4.318, 17.078], [3.746, 1.92, 11.834], [8.33, 2.261, 16.9], [0.524, 0.277, 13.62], [0.169, 6.072, 17.157], [10.008, 9.797, 12.738], [9.906, 5.532, 13.09], [3.082, 3.462, 13.699], [8.577, 4.796, 14.952], [8.99, 9.276, 14.629], [0.02, 0.103, 15.088]]}, "structure_after_r2SCAN": {"cell_angstrom": [10.5, 10.5, 29.0], "elements": "O O O Si O Si O Si O O O Si Si O Si O Si O O Si O O O Si Si O O O Si Si O Si O Si O Si O Si O Si O O Si O Si O O O O Si O O O O O O O O O O Si O Si O Si O O O O O Si O O O O O Hf O Hf Hf Hf Hf O O O O Hf O O Hf O O Hf O O Hf O O Hf O O O Hf O O O O Hf O Hf Hf O O O Hf O Hf O Hf O Hf O O Hf O O O O O O O O O O Hf Hf O Hf O Hf O O Hf O O Lu O O O Be Lu Lu Lu O O Be O O Lu O O Lu O", "tags": "0001011001011100000101101101110001101010100110110100101011000011010100011111211122112121222222122211211121212212221112121112222121121121221221121111111111111111111", "positions_angstrom": [[5.747, 2.725, 7.787], [1.735, 3.892, 5.818], [0.318, 4.396, 7.964], [6.125, 3.122, 9.293], [6.294, 5.914, 7.647], [2.448, 1.701, 12.997], [1.932, 4.511, 10.259], [0.259, 4.372, 6.337], [9.318, 0.576, 5.556], [6.552, 3.965, 18.072], [5.131, 6.697, 5.551], [9.615, 8.671, 11.361], [0.593, 4.96, 9.5], [8.186, 3.582, 12.53], [8.843, 1.992, 6.216], [10.344, 5.91, 5.934], [7.461, 5.685, 8.749], [9.013, 8.357, 6.196], [1.593, 8.544, 7.92], [6.638, 7.834, 10.85], [6.5, 4.325, 5.596], [5.47, 8.689, 10.107], [10.059, 7.18, 11.795], [5.953, 2.95, 6.198], [1.315, 8.148, 9.397], [9.478, 6.968, 14.329], [3.918, 0.04, 8.783], [9.839, 4.648, 10.487], [-0.568, 7.156, 15.864], [4.154, 8.919, 9.175], [9.634, 3.344, 5.727], [9.035, 6.769, 6.398], [1.346, 0.962, 8.589], [1.727, 4.345, 14.344], [5.017, 4.059, 9.899], [6.416, 5.857, 6.017], [0.253, 9.016, 10.235], [2.049, 9.017, 6.438], [6.75, 1.988, 10.2], [10.226, 0.905, 8.62], [7.084, 6.485, 10.085], [4.352, 7.884, 7.89], [3.193, 3.701, 6.546], [0.894, 6.608, 9.488], [5.157, 6.196, 13.045], [0.735, 9.336, 5.58], [2.83, 8.336, 10.084], [5.919, 4.752, 13.098], [9.304, 1.963, 7.786], [6.497, 1.374, 15.51], [8.743, 6.346, 7.971], [9.842, 10.011, 7.893], [0.931, 7.787, 16.081], [4.4, 3.028, 5.633], [8.004, 8.706, 11.008], [3.531, 5.275, 7.027], [3.848, 5.907, 12.117], [-0.38, 2.9, 17.6], [7.236, 1.981, 5.881], [2.794, 10.474, 6.545], [9.833, 9.723, 6.293], [7.792, 6.409, 5.443], [7.088, 3.785, 13.726], [6.389, 2.427, 14.261], [3.943, 6.858, 6.653], [9.78, 1.111, 10.126], [7.516, 4.09, 9.066], [3.434, 10.18, 18.193], [2.828, 7.73, 5.84], [3.059, 2.506, 7.668], [2.815, 0.906, 7.898], [6.165, 7.334, 12.343], [4.611, 7.831, 19.589], [2.423, 5.266, 15.521], [8.164, 2.112, 19.5], [6.462, 10.116, 18.23], [-0.527, 5.209, 22.81], [4.735, 6.703, 14.504], [6.543, 5.907, 19.109], [-0.468, 1.429, 19.048], [1.224, 7.874, 21.706], [6.472, 5.21, 22.81], [1.106, 0.036, 19.196], [0.661, 3.535, 15.247], [6.473, 6.462, 21.227], [6.468, 7.404, 17.658], [8.222, 7.873, 21.709], [3.207, 0.872, 14.17], [6.47, 3.738, 21.423], [4.719, 2.622, 21.713], [-0.529, 8.988, 21.423], [8.221, 4.062, 23.238], [6.474, -0.042, 22.816], [6.47, 1.211, 21.235], [1.333, -0.062, 16.476], [-0.528, -0.043, 22.817], [4.727, 9.31, 23.238], [1.222, 4.06, 23.24], [1.322, 3.768, 17.138], [1.235, 2.561, 19.595], [6.475, 8.991, 21.419], [2.618, 2.26, 17.266], [3.008, 7.369, 15.283], [4.66, 2.167, 19.483], [4.717, 1.254, 23.189], [4.663, 5.217, 19.187], [1.22, 6.502, 23.178], [-0.421, 6.376, 19.059], [4.722, 6.505, 23.18], [2.971, 5.21, 22.809], [3.284, 0.53, 16.037], [2.969, 3.736, 21.42], [8.22, 9.309, 23.241], [8.224, 1.252, 23.189], [1.437, 8.943, 17.942], [8.14, 7.666, 19.608], [4.927, 8.776, 17.84], [1.22, 1.25, 23.191], [8.112, 8.898, 17.998], [4.72, 4.064, 23.235], [2.821, 1.341, 19.167], [4.032, 9.128, 15.915], [5.144, 1.374, 16.475], [1.22, 2.619, 21.715], [-0.528, 6.461, 21.225], [2.972, 6.462, 21.225], [1.225, 9.308, 23.236], [9.386, 0.1, 17.625], [8.224, 6.503, 23.182], [8.483, 5.198, 18.966], [1.431, 7.632, 19.633], [-0.528, 1.21, 21.233], [8.681, 8.248, 16.181], [-0.426, 8.185, 18.227], [8.22, 2.622, 21.714], [3.079, 6.3, 19.184], [2.969, 1.211, 21.233], [4.725, 7.874, 21.706], [1.372, 5.245, 18.575], [2.974, -0.043, 22.816], [2.977, 8.99, 21.422], [2.271, 7.899, 13.605], [6.405, 1.999, 18.452], [-0.528, 3.737, 21.423], [3.087, 7.506, 17.531], [3.571, 3.805, 11.284], [0.904, 1.326, 13.012], [1.027, 5.233, 13.173], [6.829, -0.094, 14.975], [-0.214, 0.171, 16.263], [1.916, 6.823, 11.946], [8.654, 2.766, 10.585], [8.383, 4.059, 16.905], [3.198, 1.773, 11.603], [7.527, 2.007, 16.62], [-0.066, 0.3, 13.475], [-0.67, 5.845, 16.846], [9.688, 9.711, 12.587], [9.445, 5.42, 12.841], [2.698, 3.331, 13.52], [7.96, 4.567, 14.838], [8.332, 9.181, 14.267], [-0.754, 0.118, 14.857]]}, "run_times": ["melt and quench of 2 cells with the learned potential PET-MAD, 64 runs (163 atoms): 2,660 to 5,688 s each on 4 vCPUs (AMD EPYC, Intel Xeon).", "r²SCAN relaxation, 128 runs (163 atoms): 134 to 571 s each on 16 vCPUs (AMD EPYC, Intel Xeon).", "HSE06 single point, 4 runs (163 atoms): 427 to 854 s each on 16 vCPUs (AMD EPYC, Intel Xeon)."]}